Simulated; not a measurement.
{"material": "amorphous Al₀.₈Y₀.₂O₁.₅ on GaSb", "family": "amorphous insulators on silicon, germanium and other cubic channels", "design": {"channel": "GaSb", "host": "Al", "guest": "Y", "share": 0.2, "nitrogen": 0}, "what": "one periodic stack of amorphous Al₀.₈Y₀.₂O₁.₅ and GaSb(001), with two interfaces", "formula": "Al56Ga48Y14O117Sb40", "method": "A stack is periodic, with two abrupt interfaces on GaSb(001), and has no native oxide, interlayer, hydrogen or fixed charge. Both of the channel's faces end in Ga. The insulator has just enough extra anions to take the electrons of the faces' cut bonds. The insulator was melted and quenched between the faces by the learned potential PET-MAD, with every mass set to 25 u, under restraints that keep the channel whole, its back bonds free of anions, the anions apart and the film unpolarised. Then r²SCAN relaxed it for up to about eight steps at one k-point, with the channel's inner planes held, and lined up the two sides by the potentials at their atoms. The insulator's edges are medians over 6 cells of the glass alone, which PET-MAD quenched and r²SCAN relaxed. They are from PBE0 with 1/ε∞ of exact exchange, in one snapshot of PET-MAD's zero-point and 300 K vibrations. The channel's edges are HSE06's at r²SCAN's lattice, with the valence edge raised as spin–orbit coupling raises r²SCAN's. The code is our DFT code, but for the channel's lattice and spin–orbit shift and the glass's ε∞, which are VASP's.", "check_against_measurements": {"summary": "This method failed its check, against internal photoemission from one group on 12 channels and photoemission from seven groups on silicon. Between channels, a change in the insulator's conduction edge over the channel's valence edge was 0.68 eV off (root mean square), where 0.5 was allowed and predicting no change gives 0.70. A change of insulator was 0.69 eV off for electrons, against 0.64, and 0.87 for holes, against 0.92. Without silica, both were about twice as far off as predicting no change. Against internal photoemission, the conduction edges of insulators other than silica lay 0.5 eV too low on silicon, on average, and 0.5 eV too high on germanium. Barriers for holes were 0.7 eV too high on average, and Al₂O₃'s and HfO₂'s on silicon 0.9 to 2.3 eV too high. Nine of the alloy channels weren't compared, SiGe among them. The channel's gap, which the barrier for electrons subtracts, is unchecked, as are the density, the permittivity and the bonds.", "properties": {}}, "caveats": ["The potential feels no long-range field, and it sets where the ions near the interface end up, and so the interface's dipole. Melting eight pairs again in r²SCAN moved their mean barriers by up to 0.7 eV, and the standard errors leave that out.", "A stack has a gap if r²SCAN gives it over 0.3 eV at its one k-point. The others are averaged in, and the mean is unsound if they are the majority.", "By our own rule, a cell is partly crystallised if its cations' strongest Bragg peak is over half a perfect crystal's. Glassy ones have 0.15 to 0.4 of it, and some lie between.", "The hybrid's gaps of these glasses can miss those of real films by about 2 eV either way. Silica's is 9.9 eV against a measured 8.9 (Afanas'ev and Stesmans, 2000)."], "against_photoemission": "This very pair wasn't compared. In the check's Al₂O₃ on GaSb, the insulator's conduction edge over the channel's valence edge is within 0.1 eV of one group's measured value, and the barrier for holes is 1.14 eV above what follows from that group's gap of the insulator. This design may miss by another amount.", "this_stack": {"electron_barrier_ev": 2.683, "hole_barrier_ev": 3.693, "r2scan_gap_at_one_k_point_ev": 0.316}, "mean_of_all_stacks": {"electron_barrier_ev": 2.418, "hole_barrier_ev": 3.958, "percent_with_a_gap": 100.0}, "partly_crystallised": false, "strongest_bragg_peak_of_the_cations": 0.141, "mean_atom_of_the_channel_faces": {"bonds_to_insulator_anions": 1.938, "bonds_to_insulator_cations": 0.312, "bonds_along_the_face": 0.125, "share_with_under_four_bonds": 0.188}, "largest_force_left_ev_angstrom": 0.054, "quench_ps": 14.1, "structure_from_learned_potential": {"lattice_angstrom": [[12.272, 0.0, 0.0], [0.0, 12.272, 0.0], [0.0, 0.0, 33.556]], "sites_fractional": [["Ga", 0.9577, 0.9799, 0.4559], ["Ga", 0.2952, 0.301, 0.451], ["Ga", 0.0481, 0.5221, 0.4501], ["Ga", 0.1954, 0.7665, 0.4596], ["Ga", 0.51, 0.9901, 0.451], ["Ga", 0.7854, 0.2703, 0.4733], ["Ga", 0.4281, 0.4608, 0.4498], ["Ga", 0.7541, 0.7707, 0.4542], ["Sb", 0.1285, 0.3674, 0.4067], ["Sb", 0.377, 0.1261, 0.4124], ["Sb", 0.1045, 0.8855, 0.4057], ["Sb", 0.3588, 0.6388, 0.413], ["Sb", 0.6235, 0.3727, 0.4215], ["Sb", 0.8606, 0.1346, 0.4144], ["Sb", 0.6156, 0.8591, 0.4025], ["Sb", 0.8771, 0.6228, 0.415], ["Ga", 0.9929, 0.2433, 0.3662], ["Ga", 0.2506, 0.0027, 0.3664], ["Ga", 0.9934, 0.7448, 0.3646], ["Ga", 0.2516, 0.5045, 0.3657], ["Ga", 0.5071, 0.2522, 0.3687], ["Ga", 0.7466, 0.0007, 0.3665], ["Ga", 0.487, 0.7336, 0.3627], ["Ga", 0.7427, 0.4942, 0.3705], ["Sb", 0.125, 0.125, 0.32], ["Sb", 0.375, 0.375, 0.32], ["Sb", 0.125, 0.625, 0.32], ["Sb", 0.375, 0.875, 0.32], ["Sb", 0.625, 0.125, 0.32], ["Sb", 0.875, 0.375, 0.32], ["Sb", 0.625, 0.625, 0.32], ["Sb", 0.875, 0.875, 0.32], ["Ga", 0.0, 0.0, 0.2743], ["Ga", 0.25, 0.25, 0.2743], ["Ga", 0.0, 0.5, 0.2743], ["Ga", 0.25, 0.75, 0.2743], ["Ga", 0.5, 0.0, 0.2743], ["Ga", 0.75, 0.25, 0.2743], ["Ga", 0.5, 0.5, 0.2743], ["Ga", 0.75, 0.75, 0.2743], ["Sb", 0.125, 0.375, 0.2286], ["Sb", 0.375, 0.125, 0.2286], ["Sb", 0.125, 0.875, 0.2286], ["Sb", 0.375, 0.625, 0.2286], ["Sb", 0.625, 0.375, 0.2286], ["Sb", 0.875, 0.125, 0.2286], ["Sb", 0.625, 0.875, 0.2286], ["Sb", 0.875, 0.625, 0.2286], ["Ga", 0.0, 0.25, 0.1829], ["Ga", 0.25, 0.0, 0.1829], ["Ga", 0.0, 0.75, 0.1829], ["Ga", 0.25, 0.5, 0.1829], ["Ga", 0.5, 0.25, 0.1829], ["Ga", 0.75, 0.0, 0.1829], ["Ga", 0.5, 0.75, 0.1829], ["Ga", 0.75, 0.5, 0.1829], ["Sb", 0.125, 0.125, 0.1371], ["Sb", 0.375, 0.375, 0.1371], ["Sb", 0.125, 0.625, 0.1371], ["Sb", 0.375, 0.875, 0.1371], ["Sb", 0.625, 0.125, 0.1371], ["Sb", 0.875, 0.375, 0.1371], ["Sb", 0.625, 0.625, 0.1371], ["Sb", 0.875, 0.875, 0.1371], ["Ga", 0.0134, 0.9902, 0.0924], ["Ga", 0.2515, 0.2504, 0.0916], ["Ga", 0.9984, 0.5014, 0.0914], ["Ga", 0.2517, 0.7515, 0.0909], ["Ga", 0.4977, 0.0044, 0.0886], ["Ga", 0.7456, 0.2536, 0.0914], ["Ga", 0.5113, 0.4938, 0.0892], ["Ga", 0.7441, 0.7504, 0.0909], ["Sb", 0.112, 0.365, 0.048], ["Sb", 0.3598, 0.1202, 0.0419], ["Sb", 0.1467, 0.8866, 0.0433], ["Sb", 0.3903, 0.6396, 0.0446], ["Sb", 0.6466, 0.3855, 0.0398], ["Sb", 0.8766, 0.1128, 0.0531], ["Sb", 0.6296, 0.8766, 0.0419], ["Sb", 0.866, 0.6246, 0.0447], ["Ga", 0.9735, 0.2113, 0.9953], ["Ga", 0.2668, 0.9894, 0.9734], ["Ga", 0.9988, 0.7619, 0.0092], ["Ga", 0.2629, 0.4885, 0.0176], ["Ga", 0.5262, 0.2267, 0.0116], ["Ga", 0.8007, 0.9675, 0.9999], ["Ga", 0.4708, 0.7964, 0.9931], ["Ga", 0.7954, 0.5121, 0.9801], ["O", 0.2155, 0.684, 0.7612], ["Al", 0.628, 0.7502, 0.6344], ["O", 0.5883, 0.1636, 0.9678], ["Al", 0.3356, 0.5274, 0.9219], ["O", 0.9752, 0.8602, 0.6374], ["Y", 0.0877, 0.1529, 0.8322], ["O", 0.3004, 0.3587, 0.5735], ["Al", 0.2605, 0.0636, 0.6037], ["O", 0.8232, 0.4011, 0.8656], ["O", 0.031, 0.9965, 0.501], ["Al", 0.6971, 0.3305, 0.8651], ["Y", 0.5728, 0.136, 0.5245], ["O", 0.5299, 0.7942, 0.9421], ["Al", 0.9174, 0.9556, 0.8631], ["Al", 0.4861, 0.6898, 0.7051], ["O", 0.5443, 0.797, 0.6751], ["Y", 0.024, 0.2464, 0.6214], ["Y", 0.9187, 0.3167, 0.9141], ["Al", 0.7255, 0.1665, 0.9496], ["O", 0.116, 0.8883, 0.5699], ["O", 0.1719, 0.6111, 0.4638], ["Y", 0.0841, 0.8211, 0.7937], ["O", 0.9351, 0.6271, 0.6357], ["Y", 0.7528, 0.8199, 0.7203], ["O", 0.3982, 0.5627, 0.7829], ["O", 0.2603, 0.3663, 0.6573], ["O", 0.9261, 0.8865, 0.9831], ["O", 0.8493, 0.9685, 0.6941], ["Al", 0.5265, 0.936, 0.6881], ["O", 0.6603, 0.4291, 0.5963], ["O", 0.8534, 0.2767, 0.6005], ["O", 0.4172, 0.9919, 0.7173], ["Al", 0.6871, 0.5593, 0.7515], ["Y", 0.8154, 0.3069, 0.7096], ["O", 0.7748, 0.9786, 0.6158], ["O", 0.9711, 0.2444, 0.689], ["Al", 0.8907, 0.0289, 0.7385], ["O", 0.8646, 0.0851, 0.8605], ["Al", 0.7465, 0.7149, 0.8488], ["Al", 0.1159, 0.8715, 0.6193], ["Al", 0.5772, 0.5389, 0.5835], ["O", 0.6142, 0.0415, 0.8813], ["Al", 0.5051, 0.7265, 0.8959], ["Al", 0.8999, 0.5638, 0.759], ["O", 0.8117, 0.4393, 0.657], ["Al", 0.4302, 0.3437, 0.8627], ["O", 0.2067, 0.575, 0.8331], ["O", 0.3904, 0.7005, 0.8611], ["Al", 0.9318, 0.6109, 0.5811], ["O", 0.574, 0.1546, 0.757], ["O", 0.1644, 0.5943, 0.6875], ["O", 0.0566, 0.2071, 0.8906], ["O", 0.5731, 0.6241, 0.5418], ["Al", 0.1215, 0.6287, 0.5162], ["Al", 0.1093, 0.8906, 0.5202], ["Al", 0.1695, 0.4751, 0.6569], ["O", 0.1632, 0.4802, 0.7598], ["O", 0.6015, 0.6075, 0.7126], ["O", 0.1724, 0.1681, 0.5851], ["O", 0.4387, 0.7608, 0.749], ["Al", 0.8743, 0.7589, 0.6263], ["O", 0.1702, 0.9178, 0.9384], ["O", 0.7854, 0.453, 0.7468], ["O", 0.6213, 0.1303, 0.5893], ["O", 0.6026, 0.6135, 0.6276], ["Y", 0.5199, 0.1927, 0.6383], ["Y", 0.5518, 0.9835, 0.9393], ["O", 0.2596, 0.2961, 0.5055], ["Al", 0.1959, 0.6441, 0.5888], ["Al", 0.0785, 0.3876, 0.7867], ["O", 0.1873, 0.9817, 0.6412], ["Al", 0.2493, 0.6856, 0.8656], ["O", 0.068, 0.6252, 0.5676], ["Al", 0.5119, 0.0174, 0.7582], ["O", 0.8419, 0.2355, 0.9667], ["O", 0.8119, 0.1519, 0.7501], ["O", 0.6311, 0.6497, 0.8767], ["O", 0.1711, 0.802, 0.8548], ["O", 0.6998, 0.0292, 0.8113], ["O", 0.8497, 0.7242, 0.577], ["O", 0.052, 0.6791, 0.9699], ["Y", 0.6, 0.4624, 0.6678], ["Al", 0.7241, 0.1122, 0.8601], ["Y", 0.0826, 0.5299, 0.9467], ["O", 0.0762, 0.7602, 0.4997], ["Al", 0.1806, 0.4528, 0.8612], ["O", 0.8534, 0.6253, 0.8459], ["Al", 0.4982, 0.461, 0.7831], ["Al", 0.8926, 0.9824, 0.6444], ["Al", 0.0627, 0.1889, 0.7234], ["O", 0.5453, 0.8335, 0.8623], ["Y", 0.8104, 0.1212, 0.5741], ["O", 0.248, 0.874, 0.4983], ["O", 0.8189, 0.8534, 0.8523], ["O", 0.4861, 0.2816, 0.5233], ["O", 0.0333, 0.5144, 0.5051], ["O", 0.6858, 0.5106, 0.9459], ["O", 0.2464, 0.5409, 0.6195], ["Al", 0.2606, 0.5632, 0.785], ["O", 0.338, 0.9874, 0.5703], ["O", 0.3178, 0.4294, 0.8827], ["O", 0.4153, 0.9948, 0.8948], ["O", 0.2184, 0.9009, 0.7637], ["O", 0.6439, 0.2756, 0.6862], ["O", 0.4339, 0.7709, 0.5347], ["O", 0.0564, 0.3275, 0.5561], ["Al", 0.6393, 0.977, 0.5997], ["O", 0.758, 0.7731, 0.6563], ["O", 0.0653, 0.2945, 0.9601], ["O", 0.5751, 0.4011, 0.8801], ["Al", 0.5087, 0.9694, 0.8542], ["O", 0.8523, 0.9131, 0.7687], ["O", 0.6153, 0.939, 0.7315], ["O", 0.5459, 0.4049, 0.7377], ["Al", 0.4084, 0.6166, 0.5379], ["O", 0.223, 0.6107, 0.9089], ["O", 0.2566, 0.1237, 0.9409], ["Al", 0.9622, 0.4081, 0.53], ["O", 0.4683, 0.5815, 0.9203], ["O", 0.3875, 0.6271, 0.6774], ["O", 0.793, 0.6582, 0.7481], ["O", 0.0, 0.9243, 0.9031], ["O", 0.39, 0.2171, 0.8774], ["O", 0.9154, 0.4635, 0.954], ["O", 0.2587, 0.6371, 0.5417], ["O", 0.8305, 0.8992, 0.471], ["O", 0.5579, 0.0054, 0.645], ["O", 0.2675, 0.4736, 0.964], ["Al", 0.3633, 0.9041, 0.5293], ["O", 0.2677, 0.8125, 0.6949], ["O", 0.04, 0.0866, 0.9655], ["O", 0.7314, 0.2241, 0.9005], ["O", 0.3428, 0.1477, 0.6363], ["Y", 0.51, 0.7129, 0.8083], ["Al", 0.7554, 0.8996, 0.8075], ["Al", 0.797, 0.405, 0.6033], ["Al", 0.6997, 0.1492, 0.7829], ["Al", 0.0291, 0.9474, 0.9529], ["O", 0.6913, 0.9878, 0.546], ["Al", 0.1902, 0.2784, 0.5527], ["O", 0.8907, 0.3615, 0.4889], ["O", 0.7448, 0.1964, 0.5177], ["O", 0.4323, 0.5262, 0.5811], ["O", 0.4046, 0.9336, 0.9801], ["Al", 0.3023, 0.2385, 0.6754], ["O", 0.7413, 0.0223, 0.9532], ["O", 0.0071, 0.6741, 0.7646], ["Y", 0.2325, 0.9943, 0.7049], ["O", 0.0416, 0.4297, 0.6438], ["O", 0.9763, 0.5233, 0.7154], ["O", 0.4261, 0.2285, 0.7001], ["O", 0.0519, 0.2558, 0.7697], ["O", 0.963, 0.4728, 0.7987], ["O", 0.9536, 0.0879, 0.6182], ["Al", 0.9181, 0.5017, 0.8488], ["O", 0.1945, 0.1767, 0.7021], ["Al", 0.0997, 0.5977, 0.7346], ["O", 0.0355, 0.9637, 0.8313], ["Al", 0.299, 0.7935, 0.7451], ["Al", 0.2632, 0.6896, 0.6677], ["O", 0.604, 0.8294, 0.5904], ["O", 0.6623, 0.8061, 0.5002], ["O", 0.1963, 0.7469, 0.625], ["O", 0.4709, 0.9794, 0.8047], ["O", 0.4612, 0.9817, 0.5026], ["Al", 0.5994, 0.5281, 0.9068], ["O", 0.0327, 0.0516, 0.7358], ["O", 0.4716, 0.3763, 0.6371], ["O", 0.6838, 0.7755, 0.8035], ["Al", 0.9379, 0.5101, 0.6652], ["Al", 0.5804, 0.7668, 0.5417], ["O", 0.6057, 0.556, 0.7945], ["Al", 0.3235, 0.1032, 0.8925], ["O", 0.644, 0.0433, 0.4692], ["O", 0.4045, 0.4969, 0.5045], ["Al", 0.713, 0.9441, 0.4982], ["Al", 0.54, 0.2672, 0.7254], ["O", 0.6958, 0.2318, 0.8263], ["O", 0.0406, 0.4727, 0.8817], ["O", 0.15, 0.344, 0.8293], ["Al", 0.1383, 0.9257, 0.8808], ["O", 0.207, 0.0502, 0.8661], ["Al", 0.1219, 0.1781, 0.9363], ["Al", 0.3542, 0.4351, 0.6144], ["O", 0.8834, 0.4794, 0.5689], ["O", 0.4545, 0.3589, 0.8131], ["Al", 0.3788, 0.3672, 0.5288]]}, "structure_after_r2scan": {"lattice_angstrom": [[12.272, 0.0, 0.0], [0.0, 12.272, 0.0], [0.0, 0.0, 33.556]], "sites_fractional": [["Ga", 0.9581, 0.9735, 0.4573], ["Ga", 0.2937, 0.2921, 0.4525], ["Ga", 0.0496, 0.5213, 0.4512], ["Ga", 0.1919, 0.7667, 0.4627], ["Ga", 0.5111, 0.9858, 0.4531], ["Ga", 0.7929, 0.2602, 0.4763], ["Ga", 0.4243, 0.4509, 0.4519], ["Ga", 0.7543, 0.7665, 0.4554], ["Sb", 0.1299, 0.3658, 0.4086], ["Sb", 0.38, 0.1229, 0.4142], ["Sb", 0.109, 0.8832, 0.4059], ["Sb", 0.3657, 0.6339, 0.4134], ["Sb", 0.6272, 0.3713, 0.4207], ["Sb", 0.8631, 0.1304, 0.4139], ["Sb", 0.6164, 0.8571, 0.4041], ["Sb", 0.8785, 0.6208, 0.417], ["Ga", 0.9942, 0.2449, 0.3665], ["Ga", 0.253, 0.0056, 0.3668], ["Ga", 0.9921, 0.7439, 0.3657], ["Ga", 0.2517, 0.5028, 0.3664], ["Ga", 0.5064, 0.2512, 0.3692], ["Ga", 0.7445, 0.9989, 0.3669], ["Ga", 0.4877, 0.7361, 0.3626], ["Ga", 0.7449, 0.4947, 0.3704], ["Sb", 0.125, 0.125, 0.32], ["Sb", 0.375, 0.375, 0.32], ["Sb", 0.125, 0.625, 0.32], ["Sb", 0.375, 0.875, 0.32], ["Sb", 0.625, 0.125, 0.32], ["Sb", 0.875, 0.375, 0.32], ["Sb", 0.625, 0.625, 0.32], ["Sb", 0.875, 0.875, 0.32], ["Ga", 0.0, 0.0, 0.2743], ["Ga", 0.25, 0.25, 0.2743], ["Ga", 0.0, 0.5, 0.2743], ["Ga", 0.25, 0.75, 0.2743], ["Ga", 0.5, 0.0, 0.2743], ["Ga", 0.75, 0.25, 0.2743], ["Ga", 0.5, 0.5, 0.2743], ["Ga", 0.75, 0.75, 0.2743], ["Sb", 0.125, 0.375, 0.2286], ["Sb", 0.375, 0.125, 0.2286], ["Sb", 0.125, 0.875, 0.2286], ["Sb", 0.375, 0.625, 0.2286], ["Sb", 0.625, 0.375, 0.2286], ["Sb", 0.875, 0.125, 0.2286], ["Sb", 0.625, 0.875, 0.2286], ["Sb", 0.875, 0.625, 0.2286], ["Ga", 0.0, 0.25, 0.1829], ["Ga", 0.25, 0.0, 0.1829], ["Ga", 0.0, 0.75, 0.1829], ["Ga", 0.25, 0.5, 0.1829], ["Ga", 0.5, 0.25, 0.1829], ["Ga", 0.75, 0.0, 0.1829], ["Ga", 0.5, 0.75, 0.1829], ["Ga", 0.75, 0.5, 0.1829], ["Sb", 0.125, 0.125, 0.1371], ["Sb", 0.375, 0.375, 0.1371], ["Sb", 0.125, 0.625, 0.1371], ["Sb", 0.375, 0.875, 0.1371], ["Sb", 0.625, 0.125, 0.1371], ["Sb", 0.875, 0.375, 0.1371], ["Sb", 0.625, 0.625, 0.1371], ["Sb", 0.875, 0.875, 0.1371], ["Ga", 0.0134, 0.99, 0.0931], ["Ga", 0.251, 0.2504, 0.0914], ["Ga", 0.9967, 0.5024, 0.0918], ["Ga", 0.2526, 0.751, 0.0915], ["Ga", 0.4979, 0.0044, 0.0886], ["Ga", 0.7479, 0.2508, 0.0915], ["Ga", 0.5121, 0.4948, 0.0892], ["Ga", 0.7443, 0.7493, 0.0913], ["Sb", 0.1073, 0.3632, 0.0481], ["Sb", 0.3588, 0.1193, 0.0414], ["Sb", 0.1456, 0.8849, 0.0442], ["Sb", 0.3888, 0.6375, 0.0447], ["Sb", 0.6475, 0.3824, 0.0397], ["Sb", 0.8744, 0.1074, 0.053], ["Sb", 0.6285, 0.8742, 0.0422], ["Sb", 0.8626, 0.6211, 0.0454], ["Ga", 0.9745, 0.2082, 0.9966], ["Ga", 0.2657, 0.9835, 0.9748], ["Ga", 0.0006, 0.7537, 0.0118], ["Ga", 0.2603, 0.4865, 0.0187], ["Ga", 0.5272, 0.2227, 0.0117], ["Ga", 0.8009, 0.959, 0.0004], ["Ga", 0.4709, 0.7903, 0.9941], ["Ga", 0.7891, 0.4976, 0.9829], ["O", 0.2144, 0.6743, 0.7628], ["Al", 0.6283, 0.7423, 0.6359], ["O", 0.591, 0.153, 0.9698], ["Al", 0.3346, 0.5172, 0.9231], ["O", 0.9751, 0.8513, 0.6397], ["Y", 0.0792, 0.1427, 0.8337], ["O", 0.3035, 0.35, 0.5748], ["Al", 0.2601, 0.0557, 0.606], ["O", 0.8205, 0.3936, 0.8669], ["O", 0.0319, 0.9942, 0.5019], ["Al", 0.6953, 0.3218, 0.8662], ["Y", 0.5745, 0.1313, 0.5266], ["O", 0.5286, 0.7864, 0.9432], ["Al", 0.9145, 0.9448, 0.8647], ["Al", 0.485, 0.6816, 0.7062], ["O", 0.5446, 0.7888, 0.6767], ["Y", 0.0252, 0.2387, 0.6231], ["Y", 0.9165, 0.3116, 0.9156], ["Al", 0.7271, 0.1576, 0.9506], ["O", 0.1114, 0.89, 0.5724], ["O", 0.1729, 0.6123, 0.465], ["Y", 0.0833, 0.8101, 0.795], ["O", 0.9357, 0.6183, 0.6374], ["Y", 0.7524, 0.811, 0.7221], ["O", 0.3964, 0.5529, 0.7848], ["O", 0.2615, 0.3587, 0.659], ["O", 0.9276, 0.8783, 0.9848], ["O", 0.8511, 0.9579, 0.6963], ["Al", 0.5265, 0.9278, 0.6897], ["O", 0.6623, 0.4229, 0.5968], ["O", 0.8551, 0.2689, 0.6016], ["O", 0.4172, 0.984, 0.7187], ["Al", 0.6849, 0.5502, 0.7528], ["Y", 0.815, 0.2971, 0.7108], ["O", 0.7742, 0.9721, 0.6186], ["O", 0.9709, 0.2359, 0.6906], ["Al", 0.8906, 0.0193, 0.7408], ["O", 0.8638, 0.075, 0.8611], ["Al", 0.7435, 0.7056, 0.8499], ["Al", 0.1151, 0.8651, 0.6212], ["Al", 0.5775, 0.5321, 0.5848], ["O", 0.613, 0.0333, 0.8824], ["Al", 0.5033, 0.7185, 0.8971], ["Al", 0.8981, 0.5546, 0.7601], ["O", 0.8123, 0.43, 0.6578], ["Al", 0.4276, 0.3344, 0.8637], ["O", 0.2038, 0.5667, 0.8343], ["O", 0.3874, 0.6917, 0.8629], ["Al", 0.9327, 0.6039, 0.5826], ["O", 0.5739, 0.1465, 0.7582], ["O", 0.163, 0.5868, 0.6887], ["O", 0.0513, 0.1988, 0.8918], ["O", 0.5731, 0.6184, 0.5432], ["Al", 0.1225, 0.6254, 0.5179], ["Al", 0.1087, 0.8892, 0.5228], ["Al", 0.1702, 0.467, 0.6583], ["O", 0.1612, 0.4707, 0.7612], ["O", 0.5994, 0.5984, 0.7139], ["O", 0.1735, 0.1609, 0.5872], ["O", 0.4369, 0.7516, 0.7503], ["Al", 0.8746, 0.75, 0.6283], ["O", 0.1689, 0.9113, 0.9397], ["O", 0.7832, 0.4441, 0.7474], ["O", 0.6208, 0.1234, 0.5912], ["O", 0.6027, 0.6056, 0.629], ["Y", 0.5196, 0.1844, 0.6402], ["Y", 0.552, 0.9755, 0.9404], ["O", 0.2607, 0.2876, 0.5071], ["Al", 0.1967, 0.6364, 0.5902], ["Al", 0.0765, 0.379, 0.7886], ["O", 0.1878, 0.974, 0.6435], ["Al", 0.2464, 0.6756, 0.8673], ["O", 0.0686, 0.6199, 0.5692], ["Al", 0.511, 0.0096, 0.7597], ["O", 0.8416, 0.2286, 0.968], ["O", 0.8115, 0.1421, 0.7517], ["O", 0.6286, 0.6412, 0.8779], ["O", 0.1685, 0.7922, 0.8569], ["O", 0.6982, 0.0207, 0.8126], ["O", 0.8499, 0.7165, 0.579], ["O", 0.0624, 0.6633, 0.9765], ["Y", 0.6026, 0.4536, 0.669], ["Al", 0.7234, 0.1034, 0.8611], ["Y", 0.0811, 0.5166, 0.9494], ["O", 0.0754, 0.7582, 0.5025], ["Al", 0.1777, 0.4459, 0.8632], ["O", 0.8515, 0.6176, 0.8472], ["Al", 0.497, 0.4518, 0.7845], ["Al", 0.8927, 0.9738, 0.6467], ["Al", 0.0618, 0.1806, 0.7254], ["O", 0.5424, 0.8254, 0.8633], ["Y", 0.8126, 0.1121, 0.5765], ["O", 0.2475, 0.8716, 0.5009], ["O", 0.8139, 0.8445, 0.8544], ["O", 0.4887, 0.2774, 0.5235], ["O", 0.0364, 0.5102, 0.5062], ["O", 0.6845, 0.5003, 0.9463], ["O", 0.2461, 0.5321, 0.6205], ["Al", 0.2587, 0.553, 0.7864], ["O", 0.3378, 0.9795, 0.5729], ["O", 0.3162, 0.4199, 0.8839], ["O", 0.4134, 0.9869, 0.8963], ["O", 0.2173, 0.8913, 0.7657], ["O", 0.6433, 0.2668, 0.6875], ["O", 0.4345, 0.7657, 0.5362], ["O", 0.0602, 0.3227, 0.558], ["Al", 0.6394, 0.9702, 0.6015], ["O", 0.7582, 0.7633, 0.6582], ["O", 0.0655, 0.2901, 0.9604], ["O", 0.5727, 0.3914, 0.8814], ["Al", 0.5062, 0.9615, 0.8555], ["O", 0.8508, 0.9037, 0.7709], ["O", 0.6145, 0.9304, 0.7333], ["O", 0.5467, 0.3966, 0.7393], ["Al", 0.4092, 0.6112, 0.5393], ["O", 0.2194, 0.5972, 0.9099], ["O", 0.2543, 0.1168, 0.9415], ["Al", 0.9671, 0.4029, 0.5315], ["O", 0.4669, 0.5731, 0.9218], ["O", 0.3852, 0.6218, 0.6784], ["O", 0.7911, 0.6491, 0.7496], ["O", 0.9975, 0.9158, 0.9049], ["O", 0.3889, 0.208, 0.8787], ["O", 0.9124, 0.4557, 0.9571], ["O", 0.2593, 0.6322, 0.5432], ["O", 0.8311, 0.8951, 0.4723], ["O", 0.5583, 0.9978, 0.6468], ["O", 0.27, 0.4634, 0.9658], ["Al", 0.3647, 0.8991, 0.5314], ["O", 0.2636, 0.8051, 0.6967], ["O", 0.0393, 0.0814, 0.9672], ["O", 0.7308, 0.2155, 0.9016], ["O", 0.3423, 0.1398, 0.6384], ["Y", 0.5073, 0.7031, 0.8098], ["Al", 0.7522, 0.8905, 0.809], ["Al", 0.7985, 0.3971, 0.604], ["Al", 0.6989, 0.1403, 0.7842], ["Al", 0.0289, 0.9418, 0.9545], ["O", 0.6933, 0.9811, 0.5481], ["Al", 0.1925, 0.2707, 0.5545], ["O", 0.8961, 0.3533, 0.4908], ["O", 0.7483, 0.1882, 0.5199], ["O", 0.4325, 0.5203, 0.5825], ["O", 0.4031, 0.9254, 0.981], ["Al", 0.3016, 0.2308, 0.6774], ["O", 0.7431, 0.0135, 0.9536], ["O", 0.0058, 0.6651, 0.7656], ["Y", 0.2326, 0.9867, 0.7073], ["O", 0.0423, 0.4206, 0.6456], ["O", 0.9751, 0.5136, 0.7168], ["O", 0.4249, 0.2218, 0.7021], ["O", 0.0502, 0.247, 0.7717], ["O", 0.9604, 0.464, 0.8], ["O", 0.9539, 0.0802, 0.6211], ["Al", 0.9157, 0.4937, 0.85], ["O", 0.194, 0.1692, 0.7044], ["Al", 0.0983, 0.5882, 0.7357], ["O", 0.0335, 0.9515, 0.8333], ["Al", 0.2971, 0.7841, 0.7466], ["Al", 0.261, 0.6835, 0.6692], ["O", 0.6047, 0.8222, 0.5922], ["O", 0.663, 0.8006, 0.5015], ["O", 0.1954, 0.7402, 0.626], ["O", 0.4687, 0.9744, 0.8063], ["O", 0.4616, 0.9779, 0.5048], ["Al", 0.5971, 0.5192, 0.9077], ["O", 0.0322, 0.0438, 0.7385], ["O", 0.4731, 0.3702, 0.6385], ["O", 0.681, 0.7664, 0.8047], ["Al", 0.9382, 0.5005, 0.6664], ["Al", 0.5811, 0.7611, 0.5431], ["O", 0.6041, 0.5473, 0.7959], ["Al", 0.3208, 0.0946, 0.8932], ["O", 0.6448, 0.0392, 0.4715], ["O", 0.4031, 0.4917, 0.5059], ["Al", 0.7135, 0.9391, 0.5], ["Al", 0.5397, 0.2593, 0.7269], ["O", 0.6962, 0.2231, 0.8275], ["O", 0.0361, 0.4651, 0.8835], ["O", 0.1468, 0.3372, 0.8315], ["Al", 0.1349, 0.9175, 0.8817], ["O", 0.2035, 0.0423, 0.8672], ["Al", 0.1199, 0.1719, 0.937], ["Al", 0.3556, 0.428, 0.6156], ["O", 0.8861, 0.4723, 0.5701], ["O", 0.453, 0.3491, 0.8142], ["Al", 0.3796, 0.3605, 0.5297]]}, "definitions": "The barrier for holes is the channel's valence edge less the insulator's, and that for electrons is the insulator's conduction edge less the channel's. By our own rule, the glass's valence edge passes over one filled level for every 20 anions, which in oxides usually puts it 0.2 to 0.7 eV under the highest, and with nitrogen can put it further. Its conduction edge passes over up to as many empty levels that are spread over fewer than ten atoms.", "run_times": ["r²SCAN and HSE06 on the channel's crystal in our DFT code (8 atoms): 64 s on 16 vCPUs (AMD EPYC).", "melt, quench and vibrations of the glass with PET-MAD, 6 runs (115 atoms): 1,023 to 2,769 s each on 4 vCPUs (AMD EPYC, Intel Xeon).", "r²SCAN relaxation of the glass in our DFT code, 6 runs (115 atoms): 111 to 410 s each on 16 vCPUs (AMD EPYC, Intel Xeon).", "levels of the glass in our DFT code, once with HSE06 and twice with dielectric-dependent PBE0, 6 runs (115 atoms): 162 to 197 s each on 16 vCPUs (AMD EPYC).", "melt and quench of the insulator on the channel with PET-MAD, 10 runs (275 atoms): 1,035 to 1,740 s each on 16 vCPUs (AMD EPYC, Intel Xeon).", "r²SCAN relaxation of the stack in our DFT code, 10 runs (275 atoms): 276 to 1,028 s each on 16 vCPUs (AMD EPYC, Intel Xeon)."]}